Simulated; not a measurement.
{"formula": "ZnGa2O4", "space_group": "Imma", "property": "Bader charges", "method": {"name": "r²SCAN, with Bader's analysis of the density", "program": "our DFT code", "known_error": "In our tests on over 100 crystals, our DFT code's and VASP's mean charges of an element differed by 0.01 e in the median, and by about 0.3 e at most, in perchlorates, where our DFT code's match a calculation with all the electrons."}, "notes": ["Sites are numbered by element in the order of the structure's list, and are given only where an element's atoms differ by 0.05 e or more.", "A Bader charge is not an oxidation state: in a salt it's usually smaller, and in an alloy it also counts how the atoms share the space.", "Our own script averages the atoms' charges, and gives any maximum of the density on a bond between two like atoms of a non-metal or metalloid to those atoms.", "The remaining notes are on the crystal's structure and ground state.", "The gap of an oxide of Zn, Cd, In or tetravalent Sn in r²SCAN is often half the real one."], "values": {"mean_charges_e": {"Zn": 1.37, "Ga": 1.97, "O": -1.33}, "charges_of_unlike_sites_e": {"Ga1": 2.0, "Ga2": 1.93}, "mean_basin_volumes_Å3": {"Zn": 8.1, "Ga": 7.9, "O": 12.0}}, "structure": {"cell": {"a": 5.811, "b": 5.934, "c": 8.328}, "sites": [["Zn", "4c", 0.25, 0.25, 0.25], ["Ga", "4a", 0, 0, 0], ["Ga", "4e", 0, 0.25, 0.6347], ["O", "8h", 0, 0.005, 0.2354], ["O", "8i", 0.2352, 0.25, 0.9979]], "relaxed_in": "r²SCAN", "starting_structure": "a guess, made by putting other elements into another crystal's structure, and relaxing or resizing it with learned potentials"}, "ground_state": {"method": "r²SCAN", "program": "our DFT code", "energy_above_hull_meV_per_atom": 57, "magnetic_order": "none"}, "notes_on_the_results": {"notes": ["The remaining notes are on the crystal's structure and ground state.", "The crystal lies 57 meV per atom above another structure of this formula, one from the Materials Project in space group Fd-3m."]}, "run_times": {"this_property": ["Our DFT code, r²SCAN single point with Bader charges (14 atoms, 300 k-points): 12 s on 4 vCPUs (AMD EPYC)."]}}